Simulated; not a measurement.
{"formula": "BaSrMg2", "space_group": "Fm-3m", "property": "surface energy and work function", "of": {"face": "(1 1 1)", "terminations": ["Ba, with Mg at 1.24 Å beneath it as cut", "Mg, with Sr at 1.24 Å beneath it as cut"]}, "method": {"name": "r²SCAN on a slab", "program": "dft", "known_error": "In our r²SCAN tests, work functions were 0.2 eV too low on average and up to 0.7 (37 faces of 16 crystals), and five elements' mean surface energies within 21% of measurement; compounds' are untested."}, "notes": ["The surface stress is rough: in our test on one face of a metal, it went from 0.8 to 1.9 N/m with the mesh and the thickness.", "The cut breaks 12.6 Ba–Mg (3.71 Å), 9.4 Ba–Sr (4.29 Å) and 6.3 Sr–Mg (3.71 Å) bonds per nm², for the two new faces together.", "The slab's two sides differ, so its energy and stress are their means, and any pair of numbers is in the order of the terminations.", "The slab is bare and stoichiometric. A learned potential (PET-OMat) chose its cut and starting positions, from which r²SCAN relaxed it, with its middle held. A reconstruction may have been missed, and no other thickness was tried."], "structure": {"cell": {"a": 8.575}, "sites": [["Ba", "4a", 0, 0, 0], ["Sr", "4b", 0.5, 0.5, 0.5], ["Mg", "8c", 0.25, 0.25, 0.25]], "relaxed_in": "r²SCAN", "starting_structure": "a calculated one from the Alexandria database", "slab": {"atoms": 12, "thickness_A": 14.9, "surface_cell": {"a": 6.06, "b": 6.06, "gamma": 120.0}}}, "values": {"mean_surface_energy_J_per_m2": 0.53, "work_function_eV": [2.15, 2.88], "mean_tensile_surface_stress_averaged_over_directions_N_per_m": 0.4, "outer_atoms_move_out_from_slab_middle_A": [{"Ba": 0.13}, {"Mg": -0.46}]}, "ground_state": {"method": "r²SCAN", "program": "dft", "energy_above_hull_meV_per_atom": 38, "magnetic_order": "none"}, "notes_on_the_results": {"notes": ["Another cut of this face gives 0.56 J/m², as the mean of its two sides.", "Another cut of this face gives 0.59 J/m²."]}, "run_times": {"this_property": ["The learned potential PET-OMat, first guess at the structure, which DFT may not use (4 atoms): 6 s on 4 vCPUs (AMD EPYC).", "The learned potential PET-OMat, screening and relaxations of candidate slabs, 3 runs (at most 112 atoms): from 20 s (1 face) to 94 s (9 faces) on 16 vCPUs, summing to 2.3 min.", "r²SCAN relaxation in a fixed cell, 6 runs (cell with vacuum): from 22 s (12 atoms, 36 k-points, 4 steps) to 2.1 min (32 atoms, 18 k-points, 5 steps) on 16 vCPUs (Intel Xeon), summing to 5.0 min.", "r²SCAN single point, 6 runs: from 12 s (16 atoms, 81 k-points, cell with vacuum) to 58 s (32 atoms, 45 k-points, cell with vacuum) on 16 vCPUs, summing to 3.4 min.", "r²SCAN single point, 5 runs: from 50 s (4 atoms, 1,134 k-points) to 94 s (4 atoms, 1,386 k-points) on 4 vCPUs (Intel Xeon), summing to 5.3 min.", "Together these used 3.2 vCPU-hours.", "These runs were for 6 cuts of its faces together."]}}